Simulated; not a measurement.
{"formula": "La2PdAl3", "space_group": "R-3m", "property": "relaxed structure and formation energy", "method": {"name": "r²SCAN", "program": "dft", "known_error": "On alloys and other crystals with few anions or none in our tests, it missed measured formation enthalpies by 0.05 eV per atom and volumes by 1.5% on average. Its competing phases and elements may have used any of our builds. Put on one zero, their energies agreed within 0.13 meV per atom in nine of ten, but about one magnetic run in fifty ended in another state."}, "notes": ["A learned potential took the relaxation's first steps, and DFT finished it. No distortion of lower symmetry was looked for, except any that an order of spins or orbitals brings, so the crystal may be unstable against one.", "The hull is built from a list of measured and predicted phases of these elements, in the same method. Most of those were relaxed by a learned potential and then loosely by DFT, which in a few left the potential's cell as it was.", "In our tests the cohesive energies of 22 transition metals missed by 0.4 eV per atom on average, and a compound carries its elements' errors in proportion.", "The states at the Fermi level are averaged over about 0.1 eV.", "The formation energy is relative to double hcp La, fcc Pd (ferromagnetic in r²SCAN, unlike the real metal; the moments lower that metal by about 10 meV per Pd atom) and fcc Al."], "structure": {"cell": {"a": 5.706, "c": 13.689}, "sites": [["La", "6c", 0, 0, 0.3775], ["Pd", "3a", 0, 0, 0], ["Al", "9d", 0.5, 0, 0.5]], "relaxed_in": "r²SCAN", "before_relaxation": {"source": "a calculated one from the Alexandria database", "space_group": "R-3m", "cell": {"a": 5.733, "c": 13.649}, "sites": [["La", "6c", 0, 0, 0.3783], ["Pd", "3a", 0, 0, 0], ["Al", "9d", 0.5, 0, 0.5]]}}, "values": {"formation_energy_eV_per_atom": -0.668, "energy_above_hull_meV_per_atom": 22, "cohesive_energy_eV_per_atom": 4.46, "band_gap_eV": 0.0, "states_at_fermi_level_per_eV_per_atom": 0.52, "unenhanced_sommerfeld_coefficient_mJ_per_K2_per_mol_of_atoms": 1.22, "density_g_per_cm3": 6.0, "volume_Å3_per_atom": 21.44, "magnetic_order": "none", "dimensions_of_bonding": 3, "is_polar": false, "nearest_neighbours_Å": {"Pd–Al": 2.81, "La–Al": 3.31}, "neighbours": {"La": "9 Al (6 at 3.31 and 3 at 3.32 Å), 3 Pd at 3.35 Å and 4 La (1 at 3.35 and 3 at 3.51 Å)", "Pd": "6 Al at 2.81 Å and 6 La at 3.35 Å [icosahedron]", "Al": "2 Pd at 2.81 Å, 4 Al at 2.85 Å and 6 La (4 at 3.31 and 2 at 3.32 Å) [icosahedron]"}, "lowest_mixture_of_other_formulas": [{"formula": "LaAl2", "space_group": "Fd-3m", "share_of_atoms": 0.5, "formation_energy_eV_per_atom": -0.541, "structure_is_from": "the Materials Project"}, {"formula": "LaPdAl", "space_group": "Pnma", "share_of_atoms": 0.5, "formation_energy_eV_per_atom": -0.838, "structure_is_by_analogy": true}], "energy_above_that_mixture_meV_per_atom": 22}, "notes_on_the_results": {"notes": ["Another structure of this formula, one from Alexandria in space group P6_3/mmc, lies 7 meV per atom below the crystal. That structure has a formation energy of −0.675 eV per atom and 21.5 Å³ per atom, and is listed with 12 atoms in its primitive cell. On its own mesh of k-points, that structure's gap is zero in r²SCAN.", "No lower state came from starting with parallel or opposed spins."]}, "run_times": {"relaxation_and_ground_state": ["The learned potential PET-MAD, first guess at the structure, which DFT may not use (6 atoms): 13 s on 4 vCPUs (AMD EPYC).", "r²SCAN single point, 10 runs: from 5 s (6 atoms, 400 k-points, light settings) to 26 s (6 atoms, 7×7×7 k-mesh, spin-polarised, light settings) on 4 vCPUs (Intel Xeon), summing to 2.2 min.", "r²SCAN single point, 2 runs (12 atoms, 200 k-points, spin-polarised, light settings): 15 to 22 s each on 16 vCPUs (Intel Xeon).", "r²SCAN relaxation (6 atoms, 7×7×7 k-mesh, 6 steps): 13 s on 4 vCPUs (Intel Xeon).", "r²SCAN relaxation (6 atoms, 9×9×9 k-mesh, 4 steps): 10 s on 16 vCPUs (Intel Xeon).", "r²SCAN single point with band energies (6 atoms, 7×7×7 k-mesh, bands at 189 k-points): 25 s on 4 vCPUs (Intel Xeon).", "Together these used 25 vCPU-minutes."]}}